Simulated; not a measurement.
{"formula": "KLiO", "space_group": "Cmce", "property": "orbital make-up of the electronic states", "method": {"name": "r²SCAN, with Löwdin's projections of the states", "program": "our DFT code", "known_error": "In our tests on 61 crystals, our DFT code and VASP agreed within 0.05 eV on a centre and 1 point on a share nine times in ten, but another choice of orbitals often changes a share by 10 to 60% of itself, and typically moves a centre by 0.1 eV, or by 0.3 for an early metal's d and 0.7 for a metal's p."}, "notes": ["Our DFT code projects the states on free atoms' orbitals, made orthogonal by Löwdin's method, and our own script averages over energy, so counts and shares are approximate.", "A shell's centre is the mean energy of the middle 80% of its filled states, over all its element's atoms, and its marks are the means around their 10% and 90% points. Its count includes its share of the bonds, so a formally empty shell has one too.", "What a shell has below the lowest energy that is counted, as in the 2s bands of N, O and F, is left out, so its count can be short.", "Energies are from the valence-band top, and states are counted down to −12 eV, or −17 for K 3p. A shell may have gaps between its marks, so its centre is a mean and needn't be a level. Weight in a distant band can pull a mark far out, and the centre too.", "The shares of the highest filled and the lowest empty state are means over any states that are degenerate with them. Those within 0.3 eV can differ, since a flatter band nearby can outweigh that state.", "The remaining notes are on the crystal's structure and ground state.", "The gap in r²SCAN is typically 20 to 30% too narrow, by our tests."], "caution": "Some of these results are doubtful; see the notes after them.", "structure": {"cell": {"a": 8.586, "b": 6.357, "c": 6.392}, "sites": [["K", "8d", 0.1771, 0, 0], ["Li", "8f", 0, 0.1249, 0.3739], ["O", "8f", 0, 0.1699, 0.6668]], "relaxed_in": "r²SCAN", "starting_structure": "a calculated one from the Materials Project"}, "values": {"filled_shells": {"K 3p": {"electrons_per_atom": 6.0, "centre_eV": -13.25, "lower_mark_eV": -13.6, "upper_mark_eV": -12.9}, "O 2p": {"electrons_per_atom": 5.5, "centre_eV": -0.69, "lower_mark_eV": -1.4, "upper_mark_eV": -0.2}}, "shares_within_0.3_eV_of_the_valence_band_top_percent": {"O 2p": 96, "the rest": 4}, "shares_within_0.3_eV_of_the_conduction_band_bottom_percent": {"O 2p": 3, "the rest": 97}, "shares_of_the_highest_filled_state_percent": {"O 2p": 98, "the rest": 2}, "shares_of_the_lowest_empty_state_percent": {"the rest": 100}}, "ground_state": {"method": "r²SCAN", "program": "our DFT code", "energy_above_hull_meV_per_atom": 8, "magnetic_order": "none"}, "notes_on_the_results": {"notes": ["The highest energy at which K 3p holds most of the states is −12.85 eV, and the next band begins 11.10 eV above that.", "The rest of the states lies in shells that aren't named, such as most elements' outer s, or in no orbital, as between the atoms. At the conduction-band bottom it is so large that the named shells are a poor description. Most metals' empty p shells aren't projected on, so their neighbours' counts and shares take in part of that weight."]}, "run_times": {"this_property": ["Our DFT code, r²SCAN single point with density of states (12 atoms, 100 k-points, 1,089-point k-mesh for the density of states): 12 s on 16 vCPUs (AMD EPYC)."]}}